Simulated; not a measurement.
{"formula": "Mg8Ir2In", "space_group": "C2/m", "property": "relaxed structure and formation energy", "method": {"name": "r²SCAN", "program": "our DFT code", "known_error": "On alloys and other crystals with few anions or none in our tests, it missed measured formation enthalpies by 0.05 eV per atom and volumes by 1.5% on average. Its competing phases and elements may have used any of our builds. Put on one zero, their energies agreed within 0.13 meV per atom in nine of ten, but about one magnetic run in fifty ended in another state."}, "notes": ["A learned potential took the relaxation's first steps, and DFT finished it. No distortion of lower symmetry was looked for, except any that an order of spins or orbitals brings, so the crystal may be unstable against one.", "The values with spin–orbit coupling rest on a further run, with no atom moved. All the others leave it out. In our tests on six compounds, our DFT code and VASP differed by 0.01 eV per atom on average in the coupling's effect on the formation energy.", "The hull is built from a list of measured and predicted phases of these elements, in the same method. Most of those were relaxed by a learned potential and then loosely by DFT, which in a few left the potential's cell as it was.", "In our tests the cohesive energies of 22 transition metals missed by 0.4 eV per atom on average, and a compound carries its elements' errors in proportion.", "The states at the Fermi level are averaged over about 0.1 eV.", "A label such as Mg1 counts that element's sites, in the structure's order.", "The formation energy is relative to hcp Mg, fcc Ir and tetragonal In.", "Our list of phases has no other structure of this formula, so none was compared."], "structure": {"cell": {"a": 8.105, "b": 11.829, "c": 4.908, "beta": 101.54}, "sites": [["Mg", "4g", 0, 0.256, 0], ["Mg", "4i", 0.3785, 0, 0.195], ["Mg", "8j", 0.1895, 0.1368, 0.5703], ["Ir", "4h", 0, 0.3237, 0.5], ["In", "2a", 0, 0, 0]], "relaxed_in": "r²SCAN", "before_relaxation": {"source": "a calculated one from the Alexandria database", "space_group": "C2/m", "cell": {"a": 8.173, "b": 11.901, "c": 4.955, "beta": 101.25}, "sites": [["Mg", "4g", 0, 0.2575, 0], ["Mg", "4i", 0.3775, 0, 0.1942], ["Mg", "8j", 0.1894, 0.1371, 0.5724], ["Ir", "4h", 0, 0.3238, 0.5], ["In", "2a", 0, 0, 0]]}}, "values": {"formation_energy_eV_per_atom": -0.208, "energy_above_hull_meV_per_atom": 85, "cohesive_energy_eV_per_atom": 2.97, "band_gap_eV": 0.0, "states_at_fermi_level_per_eV_per_atom": 0.31, "unenhanced_sommerfeld_coefficient_mJ_per_K2_per_mol_of_atoms": 0.72, "density_g_per_cm3": 5.0, "volume_Å3_per_atom": 20.95, "magnetic_order": "none", "formation_energy_with_spin_orbit_eV_per_atom": -0.193, "band_gap_with_spin_orbit_eV": 0.0, "states_at_fermi_level_with_spin_orbit_per_eV_per_atom": 0.32, "dimensions_of_bonding": 3, "is_polar": false, "nearest_neighbours_Å": {"Mg–Ir": 2.58, "Mg–In": 3.02}, "neighbours": {"Mg1": "2 Ir at 2.58 Å (144° apart), 1 In at 3.03 Å and 8 Mg at 3.18 to 3.25 Å", "Mg2": "2 Ir at 2.64 Å (104° apart), 6 Mg at 3.01 to 3.25 Å and 1 In at 3.02 Å", "Mg3": "2 Ir at 2.65 and 2.67 Å (112° apart), 7 Mg at 2.98 to 3.24 Å and 2 In at 3.27 and 3.33 Å", "Ir": "8 Mg at 2.58 to 2.67 Å", "In": "12 Mg at 3.02 to 3.33 Å [cuboctahedron]"}, "lowest_mixture_of_other_formulas": [{"formula": "Mg3Ir", "space_group": "P6_3cm", "share_of_atoms": 0.49, "formation_energy_eV_per_atom": -0.35, "structure_is_from": "the Materials Project"}, {"formula": "Mg6IrIn2", "space_group": "P-62m", "share_of_atoms": 0.409, "formation_energy_eV_per_atom": -0.241, "structure_is_by_analogy": true}, {"formula": "Mg44Ir7", "space_group": "F-43m", "share_of_atoms": 0.101, "formation_energy_eV_per_atom": -0.228, "structure_is_from": "the Materials Project"}], "energy_above_that_mixture_meV_per_atom": 85}, "notes_on_the_results": {"notes": ["No lower state came from starting with parallel or opposed spins."]}, "run_times": {"relaxation_and_ground_state": ["The learned potential PET-MAD, first guess at the structure, which DFT may not use (11 atoms): 12 s on 4 vCPUs (Intel Xeon).", "Our DFT code, r²SCAN single point, 3 runs (11 atoms): from 15 s (160 k-points, light settings) to 24 s (45 k-points, spin-polarised) on 4 vCPUs (Intel Xeon), summing to 57 s.", "Our DFT code, r²SCAN single point, 8 runs: from 9 s to 41 s (both of those: 22 atoms, 80 k-points, spin-polarised, light settings) on 16 vCPUs, summing to 2.9 min.", "Our DFT code, r²SCAN relaxation, 2 runs (11 atoms, 4 steps): 16 s (200 k-points) and 26 s (441 k-points) on 16 vCPUs (Intel Xeon).", "Our DFT code, r²SCAN single point with band energies (11 atoms, 200 k-points, bands at 305 k-points): 17 s on 16 vCPUs (Intel Xeon).", "Our DFT code, r²SCAN single point with density of states (11 atoms, 90 k-points, 720-point k-mesh for the density of states): 8 s on 16 vCPUs (AMD EPYC).", "Our DFT code, r²SCAN+SOC single point with density of states (11 atoms, 90 k-points, 720-point k-mesh for the density of states): 23 s on 16 vCPUs (AMD EPYC).", "Together these used 74 vCPU-minutes."]}}